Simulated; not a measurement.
{"formula": "Ba3ScRhO6", "space_group": "R-3c", "property": "quasiparticle band gap", "method": {"name": "G₀W₀ from r²SCAN, without phonons or spin–orbit coupling, but for the values that name the coupling", "program": "dft", "known_error": "In our tests on nine compounds of Fe, Co, Ni, Ru or Pt without moments, whose gaps are under 3 eV, G₀W₀ from r²SCAN missed the measured gap by 0.25 eV on average, and was usually too wide."}, "notes": ["For the gap with spin–orbit coupling, each band edge is moved as the coupling moves it in r²SCAN.", "Excitons absorb light below this gap: by some tens of meV in a covalent semiconductor, by up to several tenths of an eV in an oxide, and by 1 to 4 eV where molecular ions or separate groups, such as NO₂⁻ or VO₄³⁻, hold them.", "The DFT code gives the quasiparticle levels, and our own scripts extrapolate them in plane waves and k-points and interpolate them onto a denser mesh of k-points.", "Coordinates of k are in the reciprocal axes of the conventional cell."], "values": {"band_gap_eV": 4.03, "gap_type": "indirect, but nearly direct", "valence_top_at": "Γ", "conduction_bottom_at": "near k = (0.58, 0, 0.23)", "least_direct_gap_eV": 4.1, "least_direct_gap_at": "near k = (0.33, 0, 0.03)", "numerical_error_eV": 0.08, "quasiparticle_weight_at_valence_top": 0.75, "quasiparticle_weight_at_conduction_bottom": 0.78, "gap_between_the_same_states_in_r²SCAN_eV": 2.66, "gap_between_the_same_states_with_bare_exchange_eV": 12.9, "band_gap_with_spin_orbit_eV": 4.03, "least_direct_gap_with_spin_orbit_eV": 4.09}, "structure": {"cell": {"a": 10.203, "c": 11.256}, "sites": [["Ba", "18e", 0.3681, 0, 0.25], ["Sc", "6a", 0, 0, 0.25], ["Rh", "6b", 0, 0, 0], ["O", "36f", 0.0186, 0.1636, 0.3798]], "relaxed_in": "r²SCAN", "starting_structure": "a guess, made by putting other elements into another crystal's structure, and relaxing or resizing it with learned potentials"}, "ground_state": {"method": "r²SCAN", "program": "dft", "energy_above_hull_meV_per_atom": 0, "band_gap_eV": 2.65, "magnetic_order": "none"}, "notes_on_the_results": {"notes": ["On 16 k-points, with the screening and the empty bands cut off at 100 eV, G₀W₀'s gap is an unconverged 3.87 eV. Extrapolating the mesh, from 8 and 16 points, changes that by 0.00 eV. Extrapolating the basis, by runs with harder PAW files and cutoffs of up to 260 eV on a coarser mesh, and by a remainder that is fitted to higher cutoffs in small cells, changes it by +0.16 eV. An edge lies between the mesh's points, where the correction is interpolated. The numerical error is about ±0.08 eV, mostly from the basis.", "Spin–orbit coupling changes r²SCAN's gap by under 0.02 eV."]}, "run_times": {"this_property": ["G₀W₀@r²SCAN quasiparticle energies with their ground state, 3 runs (22 atoms): from 23 s (4 k-points, 862 bands, 100 eV screening cutoff) to 77 s (4 k-points, 920 bands, 105 eV screening cutoff) on 4 vCPUs (Intel Xeon), summing to 2.5 min.", "G₀W₀@r²SCAN quasiparticle energies with their ground state, 2 runs (22 atoms): 32 s (16 k-points, 862 bands, 100 eV screening cutoff) and 43 s (4 k-points, 1,722 bands, 165 eV screening cutoff) on 16 vCPUs (Intel Xeon).", "G₀W₀@r²SCAN quasiparticle energies with their ground state (22 atoms, 4 k-points, 3,314 bands, 260 eV screening cutoff): 61 s on 60 vCPUs (Intel Xeon).", "r²SCAN single point with band energies, 2 runs (22 atoms, 32 k-points, bands at 2 k-points): 11 s each on 4 vCPUs (Intel Xeon).", "r²SCAN+SOC single point with band energies (22 atoms, 32 k-points, with a search for the band edges over many further k-points): 28 s on 16 vCPUs (Intel Xeon).", "Together these used 1.7 vCPU-hours."]}}